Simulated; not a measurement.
{"formula": "TlCaBiF6", "space_group": "P-31c", "property": "electric field gradients and quadrupole couplings", "method": {"name": "r²SCAN", "program": "dft", "known_error": "In our tests on 74 crystals, 83 quadrupole couplings of various elements lay typically 10% from the measured ones, and within 25% four times in five, though small ones can be far off."}, "notes": ["The gradients are for atoms at rest. Vzz is the tensor's principal value of largest size. A coupling is the size of eQVzz/h, for the isotope's tabulated quadrupole moment Q (Stone, IAEA, INDC(NDS)-0833, 2021, and for Bi arXiv:2503.19488). The gradients are calculated with harder PAW data than usual, which can change the gradients at elements other than Bi by about a tenth.", "Spin–orbit coupling is left out, which can move the gradients at and beside Tl and Bi. In our tests it moved some heavy elements' by next to nothing, and Bi's in Bi₂Se₃ by over half.", "The remaining notes are on the crystal's structure and ground state.", "Without spin–orbit coupling, the gap in r²SCAN of a compound of Pb, Bi or Po can be far wider than the real one, as it is in PbTe and Bi₂Te₃.", "With spin–orbit coupling a gap in r²SCAN is usually too narrow, so it needn't be nearer the real one than the gap without."], "values": {"sites": {"Tl": {"Vzz_1e21_V_per_m2": 1.36, "asymmetry": 0.0}, "Ca": {"Vzz_1e21_V_per_m2": 2.28, "asymmetry": 0.0, "isotope": "43Ca", "quadrupole_coupling_size_MHz": 2.25, "highest_NQR_line_MHz": 0.481}, "Bi": {"Vzz_1e21_V_per_m2": 14.2, "asymmetry": 0.0, "Vzz_axis": "along c", "isotope": "209Bi", "quadrupole_coupling_size_MHz": 145, "highest_NQR_line_MHz": 24.2}, "F": {"Vzz_1e21_V_per_m2": 4.44, "asymmetry": 0.35}}}, "structure": {"cell": {"a": 6.23, "c": 10.819}, "sites": [["Tl", "2b", 0, 0, 0], ["Ca", "2c", "1/3", "2/3", 0.25], ["Bi", "2d", "2/3", "1/3", 0.25], ["F", "12i", -0.001, 0.3746, 0.6438]], "relaxed_in": "r²SCAN", "starting_structure": "a calculated one from the Alexandria database"}, "ground_state": {"method": "r²SCAN", "program": "dft", "energy_above_hull_meV_per_atom": 118, "magnetic_order": "none"}, "notes_on_the_results": {"notes": ["By Löwdin's projections, Bi's p orbital along the axis of Vzz holds 0.39 electrons, and the two across it 0.42 each on average. These counts move charge from anions to cations, so they compare only between sites with like neighbours, and to about 0.03 electron. In our tests an imbalance of under 0.2 electron followed the gradient poorly."]}, "run_times": {"this_property": ["r²SCAN single point with electric field gradients (18 atoms, 144 k-points, 800 eV cutoff): 60 s on 4 vCPUs (Intel Xeon).", "r²SCAN single point (18 atoms, 144 k-points): 42 s on 4 vCPUs (Intel Xeon).", "Together these used 6.8 vCPU-minutes."]}}